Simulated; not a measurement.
{"formula": "MgAg2Ge", "space_group": "P4/mmm", "property": "relaxed structure and formation energy", "method": {"name": "r²SCAN", "program": "dft", "known_error": "On alloys and other crystals with few anions or none in our tests, it missed measured formation enthalpies by 0.05 eV per atom and volumes by 1.5% on average. Its competing phases and elements may have used any of our builds. Put on one zero, their energies agreed within 0.13 meV per atom in nine of ten, but about one magnetic run in fifty ended in another state."}, "notes": ["A learned potential took the relaxation's first steps, and DFT finished it. No distortion of lower symmetry was looked for, except any that an order of spins or orbitals brings, so the crystal may be unstable against one.", "The hull is built from a list of measured and predicted phases of these elements, in the same method. Most of those were relaxed by a learned potential and then loosely by DFT, which in a few left the potential's cell as it was.", "In our tests the cohesive energies of 22 transition metals missed by 0.4 eV per atom on average, and a compound carries its elements' errors in proportion.", "The states at the Fermi level are averaged over about 0.1 eV.", "The formation energy is relative to hcp Mg, fcc Ag and diamond Ge.", "Our list of phases has no other structure of this formula, so none was compared."], "structure": {"cell": {"a": 4.113, "c": 4.151}, "sites": [["Mg", "1a", 0, 0, 0], ["Ag", "2e", 0, 0.5, 0.5], ["Ge", "1c", 0.5, 0.5, 0]], "relaxed_in": "r²SCAN", "before_relaxation": {"source": "a calculated one from the Alexandria database", "space_group": "P4/mmm", "cell": {"a": 4.169, "c": 4.161}, "sites": [["Mg", "1a", 0, 0, 0], ["Ag", "2e", 0, 0.5, 0.5], ["Ge", "1c", 0.5, 0.5, 0]]}}, "values": {"formation_energy_eV_per_atom": -0.031, "energy_above_hull_meV_per_atom": 100, "cohesive_energy_eV_per_atom": 2.86, "band_gap_eV": 0.0, "states_at_fermi_level_per_eV_per_atom": 0.29, "unenhanced_sommerfeld_coefficient_mJ_per_K2_per_mol_of_atoms": 0.67, "density_g_per_cm3": 7.4, "volume_Å3_per_atom": 17.55, "magnetic_order": "none", "dimensions_of_bonding": 3, "is_polar": false, "nearest_neighbours_Å": {"Ag–Ag": 2.91, "Mg–Ge": 2.91}, "neighbours": {"Mg": "4 Ge at 2.91 Å and 8 Ag at 2.92 Å [cuboctahedron]", "Ag": "4 Ag at 2.91 Å, 4 Mg at 2.92 Å and 4 Ge at 2.92 Å [cuboctahedron]", "Ge": "4 Mg at 2.91 Å and 8 Ag at 2.92 Å [cuboctahedron]"}, "lowest_mixture_of_other_formulas": [{"formula": "Ag", "share_of_atoms": 0.5}, {"formula": "Mg2Ge", "space_group": "Fm-3m", "share_of_atoms": 0.375, "formation_energy_eV_per_atom": -0.351, "structure_is_from": "the Materials Project"}, {"formula": "Ge", "share_of_atoms": 0.125}], "energy_above_that_mixture_meV_per_atom": 100}, "notes_on_the_results": {"notes": ["No lower state came from starting with parallel or opposed spins."]}, "run_times": {"relaxation_and_ground_state": ["The learned potential PET-MAD, first guess at the structure, which DFT may not use (4 atoms): 14 s on 4 vCPUs (AMD EPYC).", "r²SCAN single point, 9 runs: from 5 s (4 atoms, 432 k-points, light settings) to 13 s (8 atoms, 216 k-points, spin-polarised, light settings) on 4 vCPUs (AMD EPYC), summing to 74 s.", "r²SCAN relaxation (4 atoms, 588 k-points, 5 steps): 10 s on 4 vCPUs (AMD EPYC).", "r²SCAN relaxation (4 atoms, 2,816 k-points, 5 steps): 9 s on 16 vCPUs (AMD EPYC).", "r²SCAN single point with band energies (4 atoms, 588 k-points, bands at 283 k-points): 9 s on 4 vCPUs (AMD EPYC).", "Together these used 9.5 vCPU-minutes."]}}